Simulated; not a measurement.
{"formula": "MnRhPdSn", "space_group": "I-4m2", "property": "relaxed structure and formation energy", "method": {"name": "r²SCAN", "program": "dft", "known_error": "On magnetic metals in our tests, it missed measured formation enthalpies by 0.08 eV per atom and volumes by 2% on average. Its competing phases and elements may have used any of our builds. Put on one zero, their energies agreed within 0.13 meV per atom in nine of ten, but about one magnetic run in fifty ended in another state."}, "notes": ["A learned potential took the relaxation's first steps, and DFT finished it. No distortion of lower symmetry was looked for, except any that an order of spins or orbitals brings, so the crystal may be unstable against one.", "The values with spin–orbit coupling rest on a further run, with no atom moved and the spins started along c. All the others leave it out.", "The hull is built from a list of measured and predicted phases of these elements, in the same method. Most of those were relaxed by a learned potential and then loosely by DFT, which in a few left the potential's cell as it was.", "In our tests the cohesive energies of 22 transition metals missed by 0.4 eV per atom on average, and a compound carries its elements' errors in proportion.", "The states at the Fermi level are averaged over about 0.1 eV.", "Our list of phases has no other structure of this formula, so none was compared.", "r²SCAN puts grey tin, the reference for Sn, about 0.1 eV per atom too far below white tin, the metal (against the real difference in Mehl et al., arXiv:2010.07168). So a metal's formation energy can be about 0.1 eV too high for each Sn atom, as our fit to measured intermetallics also finds, with a wide scatter. That changes its energy above the hull only where elemental Sn is a competing phase.", "r²SCAN can give a metal moments that are too large, or that the real one lacks, and can choose the wrong order."], "caution": "Some of these results are doubtful; see the notes after them.", "values": {"formation_energy_eV_per_atom": -0.52, "energy_above_hull_meV_per_atom": 43, "cohesive_energy_eV_per_atom": 4.53, "band_gap_eV": 0.0, "states_at_fermi_level_per_eV_per_atom": 0.36, "unenhanced_sommerfeld_coefficient_mJ_per_K2_per_mol_of_atoms": 0.85, "density_g_per_cm3": 10.07, "volume_Å3_per_atom": 15.78, "magnetic_order": "antiferromagnetic", "kind_of_order_is_decided_in_this_method": false, "net_moment_μB_per_formula_unit": 0.0, "formation_energy_with_spin_orbit_eV_per_atom": -0.515, "band_gap_with_spin_orbit_eV": 0.0, "states_at_fermi_level_with_spin_orbit_per_eV_per_atom": 0.36, "dimensions_of_bonding": 3, "is_polar": false, "nearest_neighbours_Å": {"Mn–Pd": 2.74, "Mn–Rh": 2.74, "Rh–Sn": 2.74}, "neighbours": {"Mn": "4 Rh at 2.74 Å, 4 Pd at 2.74 Å and 2 Sn at 2.99 Å", "Rh": "4 Mn at 2.74 Å, 4 Sn at 2.74 Å and 2 Pd at 2.99 Å", "Pd": "4 Mn at 2.74 Å, 4 Sn at 2.74 Å and 2 Rh at 2.99 Å", "Sn": "4 Rh at 2.74 Å, 4 Pd at 2.74 Å and 2 Mn at 2.99 Å"}, "lowest_mixture_of_other_formulas": [{"formula": "Pd2MnSn", "space_group": "Fm-3m", "share_of_atoms": 0.5, "formation_energy_eV_per_atom": -0.529, "structure_is_from": "the Materials Project"}, {"formula": "Rh2MnSn", "space_group": "Fm-3m", "share_of_atoms": 0.5, "formation_energy_eV_per_atom": -0.597, "structure_is_from": "the Materials Project"}], "energy_above_that_mixture_meV_per_atom": 43}, "structure": {"cell": {"a": 4.598, "c": 5.972}, "sites": [["Mn", "2a", 0, 0, 0], ["Rh", "2c", 0, 0.5, 0.25], ["Pd", "2d", 0, 0.5, 0.75], ["Sn", "2b", 0, 0, 0.5]], "relaxed_in": "r²SCAN", "before_relaxation": {"source": "a calculated one from the Alexandria database", "space_group": "F-43m", "cell": {"a": 6.357}, "sites": [["Mn", "4a", 0, 0, 0], ["Rh", "4c", 0.25, 0.25, 0.25], ["Pd", "4d", 0.75, 0.75, 0.75], ["Sn", "4b", 0.5, 0.5, 0.5]]}}, "notes_on_the_results": {"notes": ["The crystal's relaxation began in space group F-43m with 4 atoms in the primitive cell, and didn't keep that symmetry.", "The formation energy is relative to antiferromagnetic δ-Mn (lower in r²SCAN than its usual form), fcc Rh, fcc Pd (ferromagnetic in r²SCAN, unlike the real metal; the moments lower that metal by about 10 meV per Pd atom) and grey Sn.", "The magnetic order is undecided, since the lowest states are too close to rank with confidence.", "Against the structure on which the magnetic orders were first compared, the lowest one's relaxation strains the crystal by up to 5.7%."]}, "run_times": {"relaxation_and_ground_state": ["The learned potential PET-OMat, first guess at the structure, which DFT may not use (4 atoms): 6 s on 4 vCPUs (Intel Xeon).", "r²SCAN single point, 5 runs (spin-polarised): from 6 s (4 atoms, 5×5×5 k-mesh) to 21 s (8 atoms, 512 k-points, light settings) on 4 vCPUs (AMD EPYC), summing to 58 s.", "r²SCAN single point, 6 runs (spin-polarised): from 13 s (16 atoms, 256 k-points, light settings) to 43 s (16 atoms, 864 k-points) on 16 vCPUs (AMD EPYC), summing to 2.6 min.", "r²SCAN relaxation (4 atoms, 9×9×9 k-mesh, spin-polarised, 4 steps): 13 s on 4 vCPUs (AMD EPYC).", "r²SCAN relaxation, 6 runs (spin-polarised): from 11 s (4 atoms, 3,456 k-points, 4 steps) to 2.1 min (16 atoms, 864 k-points, 8 steps) on 16 vCPUs (AMD EPYC), summing to 5.0 min.", "r²SCAN single point with band energies (16 atoms, 864 k-points, bands at 90 k-points, spin-polarised): 75 s on 16 vCPUs (AMD EPYC).", "r²SCAN single point with density of states (16 atoms, 75 k-points, 600-point k-mesh for the density of states, spin-polarised): 27 s on 16 vCPUs (AMD EPYC).", "r²SCAN+SOC single point with density of states (16 atoms, 75 k-points, 600-point k-mesh for the density of states): 61 s on 16 vCPUs (AMD EPYC).", "Together these used 2.8 vCPU-hours."]}}